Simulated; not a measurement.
{"fragment": "AlI3", "formula": "AlI3", "face": "Mo(321)", "about": "Part of a network of reactions for the thermal atomic layer deposition of Mo on itself. The slab was cut from the crystal at rev-vdW-DF2's lattice (a = 3.149 Å), and is 8.2 Å thick, with its lowest 45% of atoms held. It has narrow (110) terraces, between close-packed steps. In rev-vdW-DF2's tests of this slab with Cl, CO and an adatom, a finer k-mesh than the energies' moved an energy of adsorption by up to 0.02 eV (0.9%), a wider cell (where the site was the same) by 0.010 eV (0.5%), and more held layers by 0.007 eV (0.4%), where the percentages are of those energies' mean size.", "method": "Plane-wave PAW DFT. rev-vdW-DF2 made the structures and vibrations, from starts that learned potentials proposed, and r²SCAN+rVV10, optB88-vdW and RPBE are single points on those structures. optB88-vdW is close kin to rev-vdW-DF2, so their agreement shows little, and RPBE has no dispersion, so it binds large fragments too weakly. A star marks what is adsorbed. Each fragment is alone in its cell on a clean face, where a film that grows is crowded and rough. Energies are electronic, with no zero-point energy unless they say so. The slab is Mo66, with its lowest 30 atoms held, in a cell of 1.11 nm² by 27.5 Å, with a dipole correction. Its k-mesh is 2×2 shifted for structures and 3×3 for energies, which are extrapolated from a Gaussian smearing of 0.2 eV. Each energy had a search for lower electronic states. rev-vdW-DF2's also tested for a magnet, and the other methods have spin only where it found one. Free molecules and solids were relaxed in rev-vdW-DF2 too, in cells and meshes of their own, and each method has one cutoff for them and the slab. Atoms count as bonded within 1.22 times the sum of their covalent radii plus 0.1 Å, and hollows of different stacking aren't told apart. Wavenumbers are with the slab held still, so by the reduced mass the stretch of a bond to one of its atoms is too low, by up to about half where that atom is much the lighter.", "search": "The learned potential PET-MAD relaxed 112 starts, which were made by bringing the free molecule down onto the face, so a form that lies behind a barrier isn't among them. It then tried 64 changes to the lowest. Another learned potential relaxed 144 more starts. DFT relaxed 4 of the proposed structures.", "known_errors": ["Against 9 binding energies of H, O and small molecules on Ru, Rh and Ir, derived from measurements, the mean absolute error was 0.33 eV (29% of the mean size) in rev-vdW-DF2, 0.49 (43%) in r²SCAN+rVV10, 0.33 (29%) in optB88-vdW and 0.29 (25%) in RPBE. In rev-vdW-DF2, all of them were too strong. RPBE's error is mostly that of NH₃ and two alkanes, which it binds too weakly or not at all. In rev-vdW-DF2, 7 differences between them of over 0.2 eV (0.61 on average) were 25% off, and 100% had the right sign. So rev-vdW-DF2 missed our pass mark (0.2 eV and 25%, with differences under 50% off and 85% right in sign). Trends between faces are barely tested. No measured case had a halogen, a precursor or a large ligand, or was on Mo or a compound.", "In all 26 whole reactions that were checked against tabulated enthalpies (of metal halides, carbonyls and RuO₄), all four methods put the way from the gaseous precursor to the film too far uphill, by a mean 1.6 to 1.9 eV a molecule (47% to 57% of the mean size). Their spread doesn't show this error, and how it's shared among the steps is unknown.", "A random 75 early fragments were searched again, about three times as hard and from another seed. In rev-vdW-DF2 that found a state over 0.1 eV lower (3% of a mean formation energy) in 6 of them, by at most 0.8 eV. The larger ones among them had had about 50 to 65 starts on PET-MAD, where later ones have 112."], "first_starts_that_became_something_else_on_PET-MAD": {"AlI* + 2 I*": 53, "Al* + 3 I*": 38, "AlI2* + I*": 2}, "outcome": "No minimum was found in which it stays whole. In rev-vdW-DF2 the lowest of its starts relaxed to Al* + 3 I*.", "run_times": ["a search for a fragment's poses with the learned potential PET-MAD (70 atoms): 500 s on 16 vCPUs (AMD EPYC).", "relaxations with a learned potential, and not DFT (70 atoms): 48 s on one shared H100.", "rev-vdW-DF2 relaxation of a slab, 5 runs (66 to 70 atoms): 29 to 1,005 s each on 16 vCPUs (AMD EPYC, Intel Xeon).", "rev-vdW-DF2 single point on a slab, with a search for lower electronic states, 2 runs (66 atoms): 27 to 326 s each on 16 vCPUs (AMD EPYC).", "r²SCAN+rVV10 single point on a slab, with a search for lower electronic states (66 atoms): 185 s on 16 vCPUs (AMD EPYC).", "optB88-vdW single point on a slab, with a search for lower electronic states (66 atoms): 40 s on 16 vCPUs (AMD EPYC).", "RPBE single point on a slab, with a search for lower electronic states (66 atoms): 35 s on 16 vCPUs (AMD EPYC)."]}